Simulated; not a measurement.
{"formula": "Ta2Ru2SbAs", "space_group": "Pm", "property": "Mössbauer parameters", "of": {"nucleus": "121Sb"}, "method": {"name": "r²SCAN", "program": "dft", "known_error": "In our tests its isomer shifts missed 16 measured ones by 0.5 mm/s on average, and its quadrupole couplings missed 83 measured ones of various elements, three of them Sb's, by 10% in the median."}, "notes": ["The parameters are for atoms at rest. Velocities are for the γ ray of 37.13 keV. The coupling is eQVzz, for the ground level's tabulated quadrupole moment Q of −543 mb (Stone, IAEA, INDC(NDS)-0833, 2021). A site's number counts its element's sites in the structure's order.", "The isomer shift is against InSb, from the density at the nucleus by a straight line that is fitted to the measured shifts of 16 sites. In our tests that line put InSb itself at +0.47 mm/s, and not at zero. How well it ranks similar crystals hasn't been tested.", "Spin–orbit coupling is left out, which can move the gradients at and beside Ta and Sb. In our tests it moved some heavy elements' by next to nothing, and Bi's in Bi₂Se₃ by over half.", "Where the asymmetry is near 1, the signs and Vzz's axis say little."], "caution": "The crystal's structure or ground state is in some doubt; see the notes after the results.", "values": {"sites": {"Sb1": {"isomer_shift_mm_per_s": 3.16, "quadrupole_coupling_mm_per_s": 0.34, "Vzz_1e21_V_per_m2": -0.77, "asymmetry": 0.06, "Vzz_axis": "at 24° to its shortest bond (to Ru)"}, "Sb2": {"isomer_shift_mm_per_s": 3.16, "quadrupole_coupling_mm_per_s": -0.88, "Vzz_1e21_V_per_m2": 2.01, "asymmetry": 0.85, "Vzz_axis": "at 75° to its shortest bond (to Ru)"}, "Sb3": {"isomer_shift_mm_per_s": 3.13, "quadrupole_coupling_mm_per_s": -0.78, "Vzz_1e21_V_per_m2": 1.77, "asymmetry": 0.21, "Vzz_axis": "at 87° to its shortest bond (to Ru)"}, "Sb4": {"isomer_shift_mm_per_s": 3.11, "quadrupole_coupling_mm_per_s": -1.02, "Vzz_1e21_V_per_m2": 2.32, "asymmetry": 0.66, "Vzz_axis": "towards a neighbouring Ru"}}, "mean_isomer_shift_mm_per_s": 3.14}, "structure": {"cell": {"a": 10.475, "b": 4.275, "c": 10.482, "beta": 109.49}, "sites": [["Ta", "1a", 0, 0, 0], ["Ta", "1a", 0.2437, 0, 0.7519], ["Ta", "1a", 0.4946, 0, 0.4895], ["Ta", "1a", 0.7492, 0, 0.247], ["Ta", "1b", 0.1216, 0.5, 0.366], ["Ta", "1b", 0.3695, 0.5, 0.1231], ["Ta", "1b", 0.6265, 0.5, 0.8766], ["Ta", "1b", 0.8697, 0.5, 0.6217], ["Ru", "1a", 0.2438, 0, 0.9994], ["Ru", "1a", 0.4974, 0, 0.7479], ["Ru", "1a", 0.7413, 0, 0.4917], ["Ru", "1a", 0.9991, 0, 0.2436], ["Ru", "1b", 0.1198, 0.5, 0.6276], ["Ru", "1b", 0.3698, 0.5, 0.3651], ["Ru", "1b", 0.6278, 0.5, 0.1274], ["Ru", "1b", 0.8774, 0.5, 0.8773], ["Sb", "1a", 0.4972, 0, 0.9994], ["Sb", "1a", 0.7478, 0, 0.747], ["Sb", "1a", 0.9968, 0, 0.496], ["Sb", "1b", 0.3705, 0.5, 0.6207], ["As", "1a", 0.2466, 0, 0.2459], ["As", "1b", 0.1219, 0.5, 0.8748], ["As", "1b", 0.6211, 0.5, 0.3702], ["As", "1b", 0.8739, 0.5, 0.1229]], "relaxed_in": "r²SCAN", "starting_structure": "a calculated one from the Open Quantum Materials Database"}, "ground_state": {"method": "r²SCAN", "program": "dft", "energy_above_hull_meV_per_atom": 19, "magnetic_order": "none"}, "notes_on_the_results": {"notes": ["By Löwdin's projections, Sb2's valence shell holds 1.45 s and 3.55 p electrons, of which the p orbital along the axis of Vzz holds 1.18 electrons, and the two across it 1.19 each on average; Sb3's valence shell holds 1.45 s and 3.56 p electrons, of which the p orbital along the axis of Vzz holds 1.18 electrons, and the two across it 1.19 each on average; Sb4's valence shell holds 1.46 s and 3.56 p electrons, of which the p orbital along the axis of Vzz holds 1.18 electrons, and the two across it 1.19 each on average. These counts move charge from anions to cations, so they compare only between sites with like neighbours, and to about 0.03 electron. In our tests an imbalance of under 0.2 electron followed the gradient poorly. In a few test crystals an s electron was worth about −19 mm/s of shift, and a p electron +1.", "The remaining notes are on the crystal's structure and ground state.", "Without spin–orbit coupling, a narrow gap in r²SCAN of a compound of Sb, Te, Hg or Tl can be too wide as well as too narrow."]}, "run_times": {"this_property": ["r²SCAN single point with electric field gradients (24 atoms, 84 k-points): 18 s on 16 vCPUs (AMD EPYC).", "r²SCAN single point (24 atoms, 84 k-points): 2.2 min on 16 vCPUs (Intel Xeon).", "Together these used 40 vCPU-minutes."]}}